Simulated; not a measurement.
{"formula": "LaYAuSi3", "space_group": "Fmmm", "property": "electric field gradients and quadrupole couplings", "method": {"name": "r²SCAN", "program": "dft", "known_error": "These runs use's own PAW data, which differ from the ground state's."}, "notes": ["The gradients are for atoms at rest. Vzz is the tensor's principal value of largest size. A coupling is the size of eQVzz/h, for the isotope's tabulated quadrupole moment Q (Stone, IAEA, INDC(NDS)-0833, 2021). A site's number counts its element's sites in the structure's order.", "Spin–orbit coupling is left out, which can move the gradients at and beside Au. In our tests it moved some heavy elements' by next to nothing, and Bi's in Bi₂Se₃ by over half."], "caution": "Some of these results are doubtful; see the notes after them.", "structure": {"cell": {"a": 8.282, "b": 8.627, "c": 14.253}, "sites": [["La", "8f", 0.25, 0.25, 0.25], ["Y", "8h", 0, 0.2416, 0], ["Au", "8i", 0, 0, 0.3373], ["Si", "8i", 0, 0, 0.1634], ["Si", "16n", 0.2455, 0, 0.0811]], "relaxed_in": "r²SCAN", "starting_structure": "a calculated one from the Open Quantum Materials Database"}, "values": {"sites": {"La": {"Vzz_1e21_V_per_m2": -3.23, "asymmetry": 0.96, "isotope": "139La", "quadrupole_coupling_size_MHz": 16.1, "highest_NQR_line_MHz": 3.11}, "Y": {"Vzz_1e21_V_per_m2": -3.22, "asymmetry": 0.36}, "Au": {"Vzz_1e21_V_per_m2": 8.57, "asymmetry": 0.55, "Vzz_axis": "along b", "isotope": "197Au", "quadrupole_coupling_size_MHz": 113, "highest_NQR_line_MHz": 59.5}, "Si1": {"Vzz_1e21_V_per_m2": -1.98, "asymmetry": 0.61}, "Si2": {"Vzz_1e21_V_per_m2": 1.4, "asymmetry": 0.15}}}, "ground_state": {"method": "r²SCAN", "program": "dft", "energy_above_hull_meV_per_atom": 23, "magnetic_order": "none"}, "notes_on_the_results": {"notes": ["By Löwdin's projections in the DFT code, Au's d orbitals hold 9.51 electrons, and dxy + dx²−y² − (dxz + dyz)/2 − dz² is −0.08, with z along the axis of Vzz. These counts move charge from anions to cations, so they compare only between sites with like neighbours, and to about 0.03 electron. A positive imbalance makes Vzz more positive, but uneven p orbitals, which aren't counted, often outweigh it.", "The gradient at Au is less sure than the known error says. Those of linear gold(I) were 11 to 38% too small, and those of square-planar gold(III) up to 1.9 mm/s off, most of all where the measured one is near zero.", "At La, Y, Si1 and Si2, a coarser mesh of k-points may change the gradient by up to a quarter, or by 0.04 × 10²¹ V/m² where it is small.", "Where the asymmetry is near 1, Vzz's sign and axis say little."]}, "run_times": {"this_property": ["r²SCAN single point with electric field gradients (12 atoms, 864 k-points): 1.7 min on 4 vCPUs (Intel Xeon).", "r²SCAN single point with electric field gradients on a coarser k-mesh as a check (12 atoms, 360 k-points): 54 s on 4 vCPUs (Intel Xeon).", "r²SCAN single point (12 atoms, 360 k-points): 9 s on 16 vCPUs (AMD EPYC).", "Together these used 13 vCPU-minutes."]}}